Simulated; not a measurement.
{"formula": "AgInTeS", "space_group": "I2_12_12_1", "property": "infrared spectrum", "method": {"name": "r²SCAN+rVV10, from the harmonic vibrations at Γ and the Born charges, with the response to a field in r²SCAN", "program": "dft", "known_error": "In our tests of r²SCAN on 200 measured infrared and Raman lines of 41 crystals, half of the frequencies were within 1.6% and nine in ten within 7%, soft ones worst, but no intensity was compared with a measurement."}, "notes": ["By symmetry, the optical modes are 4A, seen in Raman spectra alone; and 5B1 + 6B2 + 6B3, seen in both Raman and infrared spectra.", "Only a few kinds of bond are examined in naming a mode's motion, so it may also stretch others.", "The lines are at their harmonic, transverse frequencies, and a negative one is imaginary. Stability away from Γ wasn't calculated. Intensities are areas, averaged over directions and for a mole of the formula as it's written. A relative one has the largest as 100, and is null where symmetry forbids the line. Brackets give the direction of the field that is absorbed. Only the main shares of the kinetic energy are given.", "The values leave out spin–orbit coupling.", "The remaining notes are on the crystal's structure and ground state.", "r²SCAN+rVV10 puts Cu's and Ag's filled d levels too high, so such a compound's gap is typically 0.6 to 1.1 eV too narrow, and can close.", "With spin–orbit coupling a gap in r²SCAN+rVV10 is usually too narrow, so it needn't be nearer the real one than the gap without."], "caution": "Some of these results are doubtful; see the notes after them.", "structure": {"cell": {"a": 6.017, "b": 6.318, "c": 11.949}, "sites": [["Ag", "4c", 0, 0.25, 0.0927], ["In", "4c", 0, 0.25, 0.6194], ["Te", "4a", 0.7733, 0, 0.25], ["S", "4b", 0.25, 0.975, 0]], "relaxed_in": "r²SCAN+rVV10", "starting_structure": "a calculated one, made by putting other elements into a structure from the Materials Project or the Crystallography Open Database and relaxing it with the learned potential PET-OMat"}, "values": {"infrared_active_lines": 17, "strongest_line_cm-1": 290, "its_intensity_km_per_mol": 182, "total_intensity_km_per_mol": 867, "highest_polar_longitudinal_frequency_cm-1": 313, "lines": [{"frequency_cm-1": -6, "symmetry": "B2 (∥ b)", "relative_intensity": 0, "raman_active": true, "kinetic_energy": "Ag 69%"}, {"frequency_cm-1": 33, "symmetry": "B3 (∥ a)", "relative_intensity": 0, "raman_active": true, "kinetic_energy": "Ag 68%"}, {"frequency_cm-1": 44, "symmetry": "B1 (∥ c)", "relative_intensity": 0, "raman_active": true, "kinetic_energy": "Ag 43%, In 33%, Te 22%"}, {"frequency_cm-1": 51, "symmetry": "A", "relative_intensity": null, "raman_active": true, "kinetic_energy": "Ag 67%, Te 17%"}, {"frequency_cm-1": 58, "symmetry": "B2 (∥ b)", "relative_intensity": 0, "raman_active": true, "kinetic_energy": "In 39%, Te 36%, Ag 23%"}, {"frequency_cm-1": 64, "symmetry": "B3 (∥ a)", "relative_intensity": 0, "raman_active": true, "kinetic_energy": "In 63%, Ag 27%"}, {"frequency_cm-1": 91, "symmetry": "B3 (∥ a)", "relative_intensity": 5, "raman_active": true, "kinetic_energy": "Ag 60%, In 21%, Te 17%"}, {"frequency_cm-1": 117, "symmetry": "A", "relative_intensity": null, "raman_active": true, "kinetic_energy": "Te 39%, Ag 32%, In 28%"}, {"frequency_cm-1": 119, "symmetry": "B2 (∥ b)", "relative_intensity": 4, "raman_active": true, "kinetic_energy": "Te 53%, Ag 28%, In 17%"}, {"frequency_cm-1": 126, "symmetry": "B1 (∥ c)", "relative_intensity": 17, "raman_active": true, "kinetic_energy": "Te 70%, Ag 27%"}, {"frequency_cm-1": 128, "symmetry": "B2 (∥ b)", "relative_intensity": 4, "raman_active": true, "kinetic_energy": "Ag 49%, In 35%"}, {"frequency_cm-1": 161, "symmetry": "A", "relative_intensity": null, "raman_active": true, "kinetic_energy": "In 51%, Te 44%"}, {"frequency_cm-1": 161, "symmetry": "B1 (∥ c)", "relative_intensity": 31, "raman_active": true, "kinetic_energy": "Te 68%, In 28%"}, {"frequency_cm-1": 179, "symmetry": "B3 (∥ a)", "relative_intensity": 38, "raman_active": true, "kinetic_energy": "In 64%, Te 33%"}, {"frequency_cm-1": 181, "symmetry": "B2 (∥ b)", "relative_intensity": 43, "raman_active": true, "kinetic_energy": "In 51%, Te 48%"}, {"frequency_cm-1": 208, "symmetry": "B1 (∥ c)", "relative_intensity": 30, "raman_active": true, "kinetic_energy": "S 93%", "motion": "stretches Ag–S"}, {"frequency_cm-1": 212, "symmetry": "B3 (∥ a)", "relative_intensity": 31, "raman_active": true, "kinetic_energy": "S 80%, Ag 17%", "motion": "stretches Ag–S"}, {"frequency_cm-1": 269, "symmetry": "B2 (∥ b)", "relative_intensity": 87, "raman_active": true, "kinetic_energy": "S 79%, In 17%", "motion": "stretches In–S and Ag–S"}, {"frequency_cm-1": 274, "symmetry": "A", "relative_intensity": null, "raman_active": true, "kinetic_energy": "S 92%", "motion": "stretches Ag–S and In–S"}, {"frequency_cm-1": 290, "symmetry": "B3 (∥ a)", "relative_intensity": 100, "raman_active": true, "kinetic_energy": "S 86%", "motion": "stretches In–S"}, {"frequency_cm-1": 296, "symmetry": "B1 (∥ c)", "relative_intensity": 87, "raman_active": true, "kinetic_energy": "S 92%", "motion": "stretches In–S"}]}, "ground_state": {"method": "r²SCAN+rVV10", "program": "dft", "energy_above_hull_meV_per_atom": 44, "magnetic_order": "none"}, "notes_on_the_results": {"notes": ["The second strongest line, at 269 cm⁻¹, is 87% as strong as the strongest, so a small error could make them change places.", "The Born charges, as means over directions and each element's atoms, are 1.16 for Ag, 2.87 for In, −1.66 for Te and −2.38 for S. A line's dipole needn't follow from the mean Born charges, since their principal values run from −2.41 to −1.18 for Te and from −3.21 to −1.74 for S.", "The lowest vibration at Γ, at 6i cm⁻¹, is too near zero to tell whether the crystal would distort."]}, "run_times": {"this_property": ["r²SCAN+rVV10 finite-difference Γ-point phonons with their ground state, 2 runs (8 atoms): 1.9 min (180 k-points) and 5.5 min (720 k-points) on 16 vCPUs (AMD EPYC).", "r²SCAN DFPT permittivity and Born charges with their ground state (8 atoms, 180 k-points, further k-points of its own for the field's response): 64 s on 16 vCPUs (AMD EPYC).", "Together these used 2.3 vCPU-hours."]}}